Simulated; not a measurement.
{"formula": "Pd3Sb", "space_group": "Pmmn", "property": "Bader charges", "method": {"name": "r²SCAN, with Bader's analysis of the density", "program": "our DFT code", "known_error": "In our tests on over 100 crystals, our DFT code's and VASP's mean charges of an element differed by 0.01 e in the median, and by about 0.3 e at most, in perchlorates, where our DFT code's match a calculation with all the electrons."}, "notes": ["A Bader charge is not an oxidation state: in a salt it's usually smaller, and in an alloy it also counts how the atoms share the space.", "Our own script averages the atoms' charges, and gives any maximum of the density on a bond between two like atoms of a non-metal or metalloid to those atoms.", "Electrons between the atoms, as in an electride, count as an atom's unless the density has a maximum there.", "The values leave out spin–orbit coupling."], "structure": {"origin_choice": 2, "cell": {"a": 4.625, "b": 5.725, "c": 4.903}, "sites": [["Pd", "2a", 0.25, 0.25, 0.1706], ["Pd", "4e", 0.25, 0.0005, 0.6766], ["Sb", "2b", 0.25, 0.75, 0.192]], "relaxed_in": "r²SCAN", "starting_structure": "a calculated one from the Alexandria database"}, "values": {"mean_charges_e": {"Pd": -0.19, "Sb": 0.58}, "mean_basin_volumes_Å3": {"Pd": 15.8, "Sb": 17.4}}, "ground_state": {"method": "r²SCAN", "program": "our DFT code", "energy_above_hull_meV_per_atom": 40, "magnetic_order": "none"}, "run_times": {"this_property": ["Our DFT code, r²SCAN single point with Bader charges (8 atoms, 672 k-points): 31 s on 4 vCPUs (AMD EPYC)."]}}